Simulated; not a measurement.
{"formula": "BaB2Se4", "space_group": "Cccm", "property": "relaxed structure and formation energy", "method": {"name": "r²SCAN+rVV10", "program": "dft", "known_error": "On compounds with a large volume per atom in our tests, it missed measured formation enthalpies by 0.06 eV per atom and volumes by 1.7% on average. Its competing phases and elements may have used one too. Put on one zero, their energies agreed within 0.13 meV per atom in nine of ten, but about one magnetic run in fifty ended in another state."}, "notes": ["A learned potential took the relaxation's first steps, and DFT finished it. No distortion of lower symmetry was looked for, except any that an order of spins or orbitals brings, so the crystal may be unstable against one.", "The hull is built from a list of measured and predicted phases of these elements, in the same method. Most of those were relaxed by a learned potential and then loosely by DFT, which in a few left the potential's cell as it was.", "A label such as Se1 counts that element's sites, in the structure's order.", "The formation energy is relative to bcc Ba, α-rhombohedral B and trigonal Se.", "The gap in r²SCAN+rVV10 is typically 20 to 30% too narrow, by our tests."], "values": {"formation_energy_eV_per_atom": -0.851, "energy_above_hull_meV_per_atom": 16, "cohesive_energy_eV_per_atom": 4.51, "band_gap_eV": 1.88, "gap_is_direct": false, "least_direct_gap_eV": 2.02, "density_g_per_cm3": 4.63, "volume_Å3_per_atom": 24.32, "magnetic_order": "none", "dimensions_of_bonding": 3, "is_polar": false, "nearest_neighbours_Å": {"B–Se": 2.06, "Ba–Se": 3.33}, "neighbours": {"Ba": "8 Se at 3.33 Å", "B": "4 Se (1 at 2.06, 2 at 2.07 and 1 at 2.09 Å)", "Se1": "2 B at 2.07 Å (84° apart) and 2 Ba at 3.33 Å", "Se2": "2 B at 2.06 and 2.09 Å (84° apart) and 2 Ba at 3.33 Å"}, "lowest_mixture_of_other_formulas": [{"formula": "Ba7B4Se13", "space_group": "C2/c", "share_of_atoms": 0.381, "formation_energy_eV_per_atom": -1.538, "structure_is_from": "the Materials Project"}, {"formula": "BSe", "space_group": "C2/m", "share_of_atoms": 0.318, "formation_energy_eV_per_atom": -0.238, "structure_is_from": "our own calculations"}, {"formula": "Ba2B4Se13", "space_group": "P2_1/c", "share_of_atoms": 0.302, "formation_energy_eV_per_atom": -0.67, "structure_is_from": "the Materials Project"}], "energy_above_that_mixture_meV_per_atom": 13}, "structure": {"cell": {"a": 5.542, "b": 11.079, "c": 11.089}, "sites": [["Ba", "4a", 0, 0, 0.25], ["B", "8l", 0.0002, 0.2517, 0], ["Se", "8k", 0.25, 0.25, 0.1393], ["Se", "8l", 0.2495, 0.8894, 0]], "relaxed_in": "r²SCAN+rVV10", "before_relaxation": {"source": "a calculated one, made by putting other elements into a structure from the Materials Project or the Crystallography Open Database and relaxing it with the learned potential PET-OMat", "space_group": "Cccm", "cell": {"a": 5.586, "b": 11.321, "c": 11.336}, "sites": [["Ba", "4a", 0, 0, 0.25], ["B", "8l", 0.0002, 0.252, 0], ["Se", "8k", 0.25, 0.25, 0.1366], ["Se", "8l", 0.2476, 0.8868, 0]]}}, "notes_on_the_results": {"notes": ["Through its 8 Se, Ba shares edges with 2 Ba and 4 B, and corners with 4 Ba and 8 B. Through its 4 Se, B shares edges with 2 Ba and 2 B, and corners with 4 Ba.", "The crystal lies 16 meV per atom above another structure of this formula, one built by analogy with a form of BaB₂S₄, in space group Cc. That structure has a formation energy of −0.868 eV per atom and 24.2 Å³ per atom, and is listed with 14 atoms in its primitive cell. On its own mesh of k-points, that structure's gap is 2.5 eV in r²SCAN+rVV10.", "No moments survive from a start with parallel spins.", "The band gap is indirect, from Γ to the zone-boundary point k = (0, 1, 0). The least direct gap lies at the zone-boundary point k = (0, 1, 0). Here k is in the reciprocal axes of the conventional cell."]}, "run_times": {"relaxation_and_ground_state": ["r²SCAN+rVV10 single point (14 atoms, 24 k-points, spin-polarised): 22 s on 4 vCPUs (AMD EPYC).", "r²SCAN+rVV10 single point (14 atoms, 144 k-points): 10 s on 16 vCPUs (AMD EPYC).", "r²SCAN+rVV10 relaxation (14 atoms, 24 k-points, 5 steps): 20 s on 4 vCPUs (AMD EPYC).", "r²SCAN+rVV10 single point with band energies (14 atoms, 24 k-points, bands at 56 k-points): 9 s on 16 vCPUs (AMD EPYC).", "r²SCAN+rVV10 single point with band energies (14 atoms, 24 k-points, bands at 8 k-points): 16 s on 4 vCPUs (AMD EPYC).", "Together these used 8.9 vCPU-minutes."]}}